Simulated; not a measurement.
{"formula": "CaCu2GaAl", "space_group": "P4/nmm", "property": "optical response and colour of a metal", "method": {"name": "r²SCAN", "program": "dft", "known_error": "In our tests on 21 metals, its reflectance near 633 nm missed the measured one by 4 percentage points in the median, but by 19 to 28 in copper, TiN and AuAl₂, and in an earlier test by 38 in VN."}, "notes": ["The spectrum is that of independent particles, without local fields or spin–orbit coupling. The free electrons' damping isn't calculated, but taken as 0.1 eV. The transitions between bands are smeared by 0.1 eV, and their lifetimes, which would smooth peaks and dips, are left out.", "A reflectance is a flat surface's at normal incidence, and the colour is that of its mirror reflection in daylight. They and ε are means over polarisations. The film is free-standing and has that mean ε, and the sunlight is AM1.5G. The sphere is far smaller than the wavelength, and a value for a range is a mean over photon energy.", "r²SCAN puts the filled d bands of Cu too high, so any transitions from them begin too low, in a true metal by some tenths of an eV.", "The lowest plasmon is taken as the first energy at which ε₁ rises through zero with an ε₂ under 2, or under 5 if that zero is sharp. The strongest peak of energy loss can lie far higher. Over 8 eV ε₁ often grazes zero, so the plasmon can be many eV wide, and another zero could have counted. Its energy hasn't been tested against measurement."], "structure": {"origin_choice": 2, "cell": {"a": 4.187, "c": 10.078}, "sites": [["Ca", "2c", 0.25, 0.25, 0.2518], ["Cu", "2a", 0.75, 0.25, 0], ["Cu", "2c", 0.25, 0.25, 0.6333], ["Ga", "2b", 0.75, 0.25, 0.5], ["Al", "2c", 0.25, 0.25, 0.8771]], "relaxed_in": "r²SCAN", "starting_structure": "a calculated one from the Open Quantum Materials Database"}, "values": {"unscreened_plasma_energy_of_free_electrons_eV": 6.14, "least_unscreened_plasma_energy_over_polarisations_eV": 5.03, "polarisation_of_plasmon_and_onset": "across c", "lowest_plasmon_eV": 12.89, "interband_onset_eV": null, "reflectance_percent": {"450 nm": 69, "550 nm": 76, "633 nm": 77, "650 nm": 77}, "permittivity_at_633_nm": {"ε1": -17, "ε2": 13}, "interband_ε2": {"0.5 eV": 93, "0.75 eV": 52, "1 eV": 30, "1.25 eV": 22, "1.5 eV": 17, "2 eV": 12, "3 eV": 3.9, "5 eV": 6.2}, "plasmonic_quality_−ε1/ε2_at_633_nm": 1.3, "colour_CIELAB": {"L*": 90, "a*": -2, "b*": 5, "C*": 6}, "sunlight_absorbed_by_an_opaque_piece_percent": 23, "daylight_through_a_10_nm_film_percent": 32, "width_of_hyperbolic_range_eV": 0.0, "absorption_of_a_small_sphere_in_water_um2_per_um3": {"400 to 700 nm": 29, "700 to 1350 nm": 3.3}, "mean_interband_ε2_from_800_to_2500_nm": 37}, "ground_state": {"method": "r²SCAN", "program": "dft", "energy_above_hull_meV_per_atom": 97, "magnetic_order": "none"}, "notes_on_the_results": {"notes": ["The free electrons' plasma energy is 6.14 eV (6.6 across c and 5.0 along c). The plasmon is given for light polarised across c, where the crystal conducts best. With the transitions between bands, the lowest plasmon lies at 12.89 eV, where that polarisation's ε₁ rises through zero and ε₂, with the free electrons' part, is 0.54. By axis, the lowest plasmons are: none under 8 eV across c and 3.20 eV along c.", "Up to 8 eV, the mean ε₂ of the transitions between bands has a local peak of 8.1 at 4.4 eV. For light polarised across c, the ε₂ of the transitions between bands is already over 1 at 0.3 eV, the lowest energy that is looked at, so no onset is given. A clear window, in which it stays under 1 just above the plasmon, is looked for only where the plasmon lies under 5 eV.", "Between 0.5 and 5 eV, a small sphere of it in water absorbs with its most prominent peak at 3.04 eV, where its cross-section for each volume is 71 μm² per μm³ and ε is −2.0 + 2.7i for the polarisation that absorbs most. The sphere's plasmon needs ε₁ near −3.5 and a small ε₂.", "From 3.20 eV to 3.87 eV, ε₁ is negative for one polarisation and positive for another. But to count as hyperbolic it has to be larger in size than ε₂ in both, and no such range is 0.05 eV wide. Within that stretch it comes nearest at 3.38 eV, where ε is −2.5 + 4.3i across c and 2.2 + 3.6i along c."]}, "run_times": {"this_property": ["r²SCAN single point with independent-particle optics (10 atoms, 384 k-points, 192-point k-mesh for the optics, 131 bands, k·p interpolation between the k-points): 2.2 min on 4 vCPUs (Intel Xeon)."]}}